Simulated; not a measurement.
{"formula": "Rh4SnAs3", "space_group": "Pm", "property": "electric field gradients and quadrupole couplings", "method": {"name": "r²SCAN", "program": "dft", "known_error": "In our tests on 74 crystals, 83 quadrupole couplings of various elements lay typically 10% from the measured ones, and within 25% four times in five, though small ones can be far off."}, "notes": ["The gradients are for atoms at rest. Vzz is the tensor's principal value of largest size. A coupling is the size of eQVzz/h, for the isotope's tabulated quadrupole moment Q (Stone, IAEA, INDC(NDS)-0833, 2021). A site's number counts its element's sites in the structure's order.", "Spin–orbit coupling is left out, which can move the gradients at and beside Sn. In our tests it moved some heavy elements' by next to nothing, and Bi's in Bi₂Se₃ by over half."], "caution": "Some of these results are doubtful; see the notes after them.", "values": {"sites": {"Rh1": {"Vzz_1e21_V_per_m2": -2.49, "asymmetry": 0.66}, "Rh2": {"Vzz_1e21_V_per_m2": -2.9, "asymmetry": 0.29}, "Rh3": {"Vzz_1e21_V_per_m2": 3.26, "asymmetry": 0.2}, "Rh4": {"Vzz_1e21_V_per_m2": -3.05, "asymmetry": 0.16}, "Sn": {"Vzz_1e21_V_per_m2": -11.5, "asymmetry": 0.79}, "As1": {"Vzz_1e21_V_per_m2": 8.1, "asymmetry": 0.99, "isotope": "75As", "quadrupole_coupling_size_MHz": 60.9, "highest_NQR_line_MHz": 35.0}, "As2": {"Vzz_1e21_V_per_m2": 10.4, "asymmetry": 0.65, "Vzz_axis": "at 86° to its shortest bond (to Rh)", "isotope": "75As", "quadrupole_coupling_size_MHz": 78.1, "highest_NQR_line_MHz": 41.7}, "As3": {"Vzz_1e21_V_per_m2": 11.8, "asymmetry": 0.74, "Vzz_axis": "at 89° to its shortest bond (to Rh)", "isotope": "75As", "quadrupole_coupling_size_MHz": 88.8, "highest_NQR_line_MHz": 48.3}}}, "structure": {"cell": {"a": 5.711, "b": 3.66, "c": 6.226, "beta": 90.17}, "sites": [["Rh", "1a", 0, 0, 0], ["Rh", "1a", 0.4894, 0, 0.9103], ["Rh", "1b", 0.0038, 0.5, 0.3709], ["Rh", "1b", 0.48, 0.5, 0.4985], ["Sn", "1a", 0.8023, 0, 0.6063], ["As", "1a", 0.3007, 0, 0.2813], ["As", "1b", 0.1897, 0.5, 0.7811], ["As", "1b", 0.6961, 0.5, 0.1081]], "relaxed_in": "r²SCAN", "starting_structure": "a calculated one from the Open Quantum Materials Database"}, "ground_state": {"method": "r²SCAN", "program": "dft", "energy_above_hull_meV_per_atom": 32, "magnetic_order": "none"}, "notes_on_the_results": {"notes": ["By Löwdin's projections, As1's p orbital along the axis of Vzz holds 1.06 electrons, and the two across it 1.15 each on average; As2's p orbital along the axis of Vzz holds 1.08 electrons, and the two across it 1.17 each on average; As3's p orbital along the axis of Vzz holds 1.06 electrons, and the two across it 1.16 each on average. These counts move charge from anions to cations, so they compare only between sites with like neighbours, and to about 0.03 electron. In our tests an imbalance of under 0.2 electron followed the gradient poorly.", "At Rh1, Rh2, Rh3, Rh4 and Sn, a coarser mesh of k-points may change the gradient by up to a quarter, or by 0.04 × 10²¹ V/m² where it is small.", "Where the asymmetry is near 1, Vzz's sign and axis say little."]}, "run_times": {"this_property": ["r²SCAN single point with electric field gradients, 2 runs (8 atoms): 35 s (1,400 k-points) and 82 s (2,912 k-points) on 16 vCPUs (AMD EPYC).", "r²SCAN single point (8 atoms, 700 k-points): 28 s on 16 vCPUs (AMD EPYC).", "Together these used 39 vCPU-minutes."]}}